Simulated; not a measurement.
{"step": "Co(Cp)* → Co* + (Cp)*", "covered_by": "Si*, 18 in the cell, or 16.1 a nm²", "abbreviations": {"Cp": "cyclopentadienyl, C5H5"}, "face": "CoSi₂(111)", "about": "Part of a network of reactions for the thermal atomic layer deposition of CoSi2 on itself. The slab was cut from the crystal at rev-vdW-DF2's lattice (a = 5.349 Å), and is 10.7 Å thick, with its lowest 50% of atoms held and Si outermost. In rev-vdW-DF2 it had the lowest surface energy of 18 endings of 9 low-index faces that aren't polar, each in its smallest cell, at chemical potentials midway between those of the film's equilibria with its two neighbouring solids. In rev-vdW-DF2's tests of this slab with Cl, CO and an adatom, a finer k-mesh than the energies' moved an energy of adsorption by up to 0.02 eV (1.6%), a wider cell (where the site was the same) by 0.01 eV (1.2%), and more held layers by 0.09 eV (7.5%), where the percentages are of those energies' mean size.", "method": "Plane-wave PAW DFT in our DFT code. rev-vdW-DF2 made the structures and vibrations, from starts that learned potentials proposed, and r²SCAN+rVV10, optB88-vdW and RPBE are single points on those structures. optB88-vdW is close kin to rev-vdW-DF2, so their agreement shows little. RPBE has no dispersion, so it binds large fragments too weakly, to the slab and to each other. A star marks what is adsorbed. Energies are electronic, with no zero-point energy unless they say so. PET-MAD ran with D3 dispersion. The slab is Co36Si72, with its lowest 54 atoms held, in a cell of 1.12 nm² by 30 Å, with a dipole correction. Its k-mesh is 2×2 shifted for structures and 3×3 shifted for energies, which are extrapolated from a Gaussian smearing of 0.2 eV. Each energy had a search for lower electronic states. rev-vdW-DF2's also tested for a magnet, and the other methods have spin only where it found one. In a bond or a structure the slab's atoms are marked (s) and the layer's (l), and z is from the slab's highest atom under the layer alone. Atoms count as bonded within 1.22 times the sum of their covalent radii plus 0.1 Å, and hollows of different stacking aren't told apart. Wavenumbers are with the slab held still, so by the reduced mass the stretch of a bond to one of its atoms is too low, by up to about half where that atom is much the lighter. The layer is held still too, so the stretch of a heavy atom's bond to one of its light atoms can be several times too low. The layer serves as the surface. Its atoms stay near their places in the lowest arrangement found in which all touch the slab, and none of the slab's moves by over about 1.8 Å. Each energy is taken against that layer alone. Whatever the equation names is added to the whole layer. Whether such a layer would form, or last at a process's temperature, isn't tested here. Each reactant and product is at its lowest found, in a cell of its own with the whole layer.", "the_layer_alone_in_rev-vdW-DF2": {"copies_by_their_bonds": {"Si to 1 Si": 9, "Si to 1 Co and 3 Si": 9}, "contacts_of_bonding_length_between_copies": {"Si–Si": 27}}, "search": "The learned potential PET-MAD began 32 scans, and refined the lowest. DFT tried 2 of its lowest paths, and a lower one may exist. Moves between sites are taken to be faster than the step.", "known_errors": ["Against 15 barriers of small molecules on Ru, Rh, Ir and NiAl, derived from measurements (three are those of functionals that match molecular beams, one of them RPBE), the mean absolute error was 0.41 eV (46% of the mean size) in rev-vdW-DF2, 0.50 (55%) in r²SCAN+rVV10, 0.35 (39%) in optB88-vdW and 0.16 (18%) in RPBE. On average rev-vdW-DF2 put the 7 from the gas 0.56 eV (77%) too low, the 5 splittings on the surface 0.29 eV (31%) too low and the 3 recombinations 0.28 eV (22%) too high. In rev-vdW-DF2, 29 differences between them of over 0.2 eV (0.87 on average) were 58% off, and 86% had the right sign. So rev-vdW-DF2 missed our pass mark (0.2 eV and 25%, with differences under 50% off and 85% right in sign). RPBE met it. Trends between faces are barely tested. No measured case had a halogen, a precursor or a large ligand, or was on Mo or a silicide.", "In all 26 whole reactions that were checked against tabulated enthalpies (of metal halides, carbonyls and RuO₄), all four methods put the way from the gaseous precursor to the film too far uphill, by a mean 1.6 to 1.9 eV a molecule (47% to 57% of the mean size). Their spread doesn't show this error, and how it's shared among the steps is unknown.", "That check is of clean faces. Among spectators only two values were checked, water's binding among O on Ru and CO's barrier to burning among O on Rh (with 0.44 of a layer, against the measured 0.5), and the mean absolute error was 0.18 eV (20% of the mean size) in rev-vdW-DF2, 0.33 (37%) in r²SCAN+rVV10, 0.18 (21%) in optB88-vdW and 0.27 (30%) in RPBE. These are too few for a pass.", "A lower arrangement may exist. A fragment that is no step's reactant has seldom had such a start.", "Of 161 random states and tops on covered faces, a search twice as long from another seed found one lower by over 0.1 eV for 29 (18%), by 1.12 eV at most, and only a higher one for 25. It found one for 1 of the 2 that had none.", "In 14 random cases with no spin in the narrower cells, VASP's r²SCAN+rVV10 gave the saddles' heights over their two ends within 0.008 eV of this program's on average (1.0% of their mean size), and 0.04 eV at worst."], "outcome": "The top is a saddle that was converged on DFT's forces, with a negative curvature along its mode. DFT relaxations from its two sides gave the structures before and after it. Those could stop at 0.05 eV/Å, so either may be a shelf and no true minimum.", "top_above_the_reactants_eV": {"covered": {"rev-vdW-DF2": 1.68, "r²SCAN+rVV10": 1.91, "optB88-vdW": 1.66, "RPBE": 1.79, "range": "0.25 eV, 14% of their mean size (0.25 eV without RPBE)"}, "clean": {"rev-vdW-DF2": 1.43, "r²SCAN+rVV10": 1.45, "optB88-vdW": 1.29, "RPBE": 1.48}}, "top_above_the_products_eV": {"covered": {"rev-vdW-DF2": 0.59, "r²SCAN+rVV10": 0.68, "optB88-vdW": 0.54, "RPBE": 0.55, "range": "0.14 eV, 24% of their mean size (0.14 eV without RPBE)"}, "clean": {"rev-vdW-DF2": 0.33, "r²SCAN+rVV10": 0.54, "optB88-vdW": 0.2, "RPBE": 0.22}}, "reaction_energy_eV": {"covered": {"rev-vdW-DF2": 1.09, "r²SCAN+rVV10": 1.24, "optB88-vdW": 1.11, "RPBE": 1.24, "range": "0.15 eV, 13% of their mean size (0.15 eV without RPBE)", "signs": "agree"}, "clean": {"rev-vdW-DF2": 1.1, "r²SCAN+rVV10": 0.91, "optB88-vdW": 1.1, "RPBE": 1.25}}, "rise_of_the_top_from_the_clean_face_eV": {"rev-vdW-DF2": 0.64, "r²SCAN+rVV10": 0.84, "optB88-vdW": 0.69, "RPBE": 0.72, "range": "0.20 eV, 28% of their mean size (0.20 eV without RPBE)", "signs": "agree"}, "rates": {"about": "By transition-state theory, at kT/h over the highest in free energy of the top and the two sides, with no tunnelling, diffusion or count of equivalent paths. Where two fragments meet, a constant is per site, and is to be multiplied by both coverages. The adsorbate's atoms vibrate harmonically on a rigid slab, with imaginary modes and those under 50 cm⁻¹ raised to that, which understates the entropy of what is loosely bound. They leave out the layer's own vibrations and the entropy of its arrangements.", "°C": [200, 300, 400], "forward": {"rev-vdW-DF2_zero_point_change_to_the_top_eV": -0.07, "rev-vdW-DF2_prefactor_over_the_top_at_300_°C_per_s": "4.0e+12", "log10_rate_constant_per_s": {"rev-vdW-DF2": [-4.6, -1.6, 0.6], "r²SCAN+rVV10": [-7.1, -3.6, -1.2], "optB88-vdW": [-4.4, -1.4, 0.7], "RPBE": [-5.8, -2.6, -0.3], "range": [2.7, 2.2, 1.9], "range_without_RPBE": [2.7, 2.2, 1.9]}}, "backward": {"rev-vdW-DF2_zero_point_change_to_the_top_eV": -0.04, "rev-vdW-DF2_prefactor_over_the_top_at_300_°C_per_s": "6.2e+13", "log10_rate_constant_per_s": {"rev-vdW-DF2": [7.8, 8.9, 9.7], "r²SCAN+rVV10": [6.9, 8.1, 9.0], "optB88-vdW": [8.3, 9.3, 10.0], "RPBE": [8.2, 9.3, 10.0], "range": [1.4, 1.2, 1.0], "range_without_RPBE": [1.4, 1.2, 1.0]}}}, "in_rev-vdW-DF2": {"apart": {"Co(Cp)*": "Co to 4 Si", "Co*": "Co to 6 Si", "(Cp)*": "C to 1 Si (×3)"}, "along_the_path": {"before": {"eV_against_the_top_on_the_structures_mesh": -0.14, "parting_Co1–C2_Å": 2.07, "bonded": "Co to 4 Si; C to 1 Si"}, "top": {"eV_against_the_top_on_the_structures_mesh": 0.0, "parting_Co1–C2_Å": 2.4, "bonded": "Co to 6 Si; C to 1 Si"}, "after": {"eV_against_the_top_on_the_structures_mesh": -0.42, "parting_Co1–C2_Å": 3.85, "bonded": "Co to 6 Si; C to 1 Si"}}, "at_the_top": {"bonds_to_the_slab_Å": {"Co1–Si(l)": [2.25, 2.25, 2.34, 2.39, 2.71, 2.75], "C6–Si(l)": [2.02]}, "own_bonds_Å": {"C2–C4": 1.39, "C4–C6": 1.48, "C6–C8": 1.49, "C2–C10": 1.46, "C8–C10": 1.36}, "bader_charge_e": -0.65, "bader_charges_e": {"Co1": -0.14, "C2": -0.11, "C4": -0.06, "C6": -0.51, "C8": -0.05, "C10": -0.05}, "work_function_eV": {"the_layer_alone": 5.13, "with_it": 4.41}, "wavenumbers_cm-1": "69i 71 92 121 138 193 199 223 269 552 618 697 736 790 798 830 889 898 946 967 1004 1048 1091 1203 1255 1344 1398 1501 2967 3068 3112 3113 3130", "structure_Å": "Co1 0.00 0.00 3.02; C2 -1.13 -0.45 5.09; H3 -0.15 -0.16 5.48; C4 -1.50 -1.74 4.72; H5 -0.85 -2.62 4.73; C6 -2.96 -1.80 4.51; H7 -3.46 -2.69 4.94; C8 -3.44 -0.46 4.97; H9 -4.48 -0.16 4.99; C10 -2.36 0.32 5.26; H11 -2.40 1.37 5.58; Si(l) -1.73 1.33 2.48; Si(l) 2.00 1.20 2.80; Si(l) 2.12 -0.90 1.57; Si(l) -1.60 -0.87 1.47; Si(l) 0.26 -2.13 2.33; Si(l) 0.23 2.33 1.57; Si(l) -3.41 -1.97 2.55"}}, "run_times": ["a search for a fragment's layers with the learned potential PET-MAD (134 atoms): 4,875 s on 16 vCPUs (AMD EPYC).", "anneals by molecular dynamics, and relaxations with a learned potential, and not DFT (126 atoms): 145 s on one shared H100.", "relaxations with a learned potential, and not DFT (126 atoms): 2 s on one shared H100.", "rev-vdW-DF2 relaxation of a slab in our DFT code, 3 runs (126 atoms): 55 to 165 s each on 16 vCPUs (AMD EPYC, Intel Xeon).", "rev-vdW-DF2 single point on a slab in our DFT code, with a search for lower electronic states, 4 runs (126 to 137 atoms): 33 to 919 s each on 16 vCPUs (AMD EPYC).", "a search for a fragment's poses with the learned potential PET-MAD (137 atoms): 748 s on 16 vCPUs (AMD EPYC).", "a search for a step's saddles with the learned potential PET-MAD (137 atoms): 4,258 s on 16 vCPUs (AMD EPYC).", "rev-vdW-DF2 search for a saddle and its ends in our DFT code, with the learned potential PET-MAD choosing the steps (137 atoms): 1,254 s on 16 vCPUs (AMD EPYC).", "r²SCAN+rVV10 single point on a slab in our DFT code, with a search for lower electronic states, 2 runs (126 to 137 atoms): 220 to 232 s each on 16 vCPUs (AMD EPYC).", "optB88-vdW single point on a slab in our DFT code, with a search for lower electronic states, 2 runs (126 to 137 atoms): 64 to 69 s each on 16 vCPUs (AMD EPYC).", "RPBE single point on a slab in our DFT code, with a search for lower electronic states, 2 runs (126 to 137 atoms): 60 to 99 s each on 16 vCPUs (AMD EPYC, Intel Xeon).", "rev-vdW-DF2 force constants of an adsorbate by finite differences in our DFT code, 2 runs (137 atoms): 1,356 to 1,612 s each on 16 vCPUs (Intel Xeon)."]}